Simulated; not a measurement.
{"formula": "Rb2TaBr5Cl", "space_group": "I4mm", "property": "band gap", "method": {"name": "HSE06, without phonons or spin–orbit coupling", "program": "dft", "known_error": "In our one test on a magnet of a 4d or 5d metal HSE06's gap was about 2 eV wider than the measured one, and in 44 magnetic insulators of 3d metals it missed by 0.7 eV on average."}, "notes": ["Whether the gap is direct is judged in the zone of the magnetic cell, which is twice as large as the crystal's primitive cell and folds its bands.", "Spin–orbit coupling, which is left out, may change this gap.", "An atomic sphere holds only a third to three quarters of a 4d or 5d ion's spin.", "The remaining notes are on the crystal's structure and ground state.", "The magnetic orders were compared without spin–orbit coupling, which is strong on Ta, and can change which is lowest.", "r²SCAN+rVV10 can choose the wrong magnetic order, or give one to a crystal that really has none."], "structure": {"cell": {"a": 7.603, "c": 9.796}, "sites": [["Rb", "4b", 0, 0.5, 0], ["Ta", "2a", 0, 0, 0.2476], ["Br", "2a", 0, 0, 0.5052], ["Br", "8c", 0.2412, 0.2412, 0.2501], ["Cl", "2a", 0, 0, 0.0069]], "relaxed_in": "r²SCAN+rVV10", "starting_structure": "a calculated one from the Alexandria database"}, "values": {"band_gap_eV": 1.36, "gap_type": "direct", "least_direct_gap_eV": 1.36, "band_gap_with_spin_orbit_eV": null, "sizes_of_the_largest_moments_within_atomic_spheres_μB": {"Ta": 0.54}}, "ground_state": {"method": "r²SCAN+rVV10", "program": "dft", "energy_above_hull_meV_per_atom": 0, "band_gap_eV": 0.45, "band_gap_with_spin_orbit_eV": 0.42, "magnetic_order": "antiferromagnetic"}, "notes_on_the_results": {"notes": ["HSE06 with spin–orbit coupling isn't set up here for magnets. The change that the coupling makes in r²SCAN+rVV10 would leave a gap of 1.33 eV, but what it does to this partly filled shell there needn't hold in HSE06."]}, "run_times": {"this_property": ["HSE06 single point with band energies (18 atoms, 16 k-points, bands at 6 k-points, spin-polarised): 78 s on 16 vCPUs (Intel Xeon)."]}}